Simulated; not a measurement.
{"formula": "Sb4Te3", "space_group": "R-3m", "property": "lattice thermal conductivity", "of": {"temperature_K": 300}, "method": {"name": "the phonons' Boltzmann equation with three-phonon, four-phonon and isotope scattering but none by electrons, and wave-like tunnelling between branches, on forces from r²SCAN+rVV10", "program": "The DFT code, phono3py 4.13 and FourPhonon 1.3, with our own scripts for the force constants", "known_error": "In our test of r²SCAN+rVV10 near 300 K on 14 crystals of layers or chains, and none of molecules, it was typically a factor of 1.4 from the measured value, and mostly too high. None of those was a metal or a magnet, or held hydrogen."}, "notes": ["The conductivity is a mean over directions, for the perfect lattice as it is at 0 K, whether or not that survives to this temperature.", "The force constants were fitted to the forces in 114 randomly displaced supercells, without the long-range forces of Born charges, which need a gap.", "Across weak bonds the value is the least sure: in three layered crystals, other random supercells moved it by 11 to 24%, and the ratio of the best direction to the worst by up to 37%.", "The strongest bonds set the cubic forces' share, which says little of a loosely held atom.", "The carriers' medians are weighted by the heat that each mode carries, and that of the free path needn't be the product of the other two. These medians follow whichever modes still carry the heat, so more scattering can raise them.", "The carriers' speed along a direction is only its part that way, and the figures that name no direction are of the mean.", "Branches are counted from the lowest at each wavevector.", "The phonons' mesh has 1,521 wavevectors, and a listed mode's share of the heat is that of all its equivalent wavevectors together. The modes nearest Γ also stand for the longer waves that the mesh misses, so their shares, and those of the lowest frequencies, depend on the mesh.", "Tunnelling between branches is in the conductivity, and is left out of the shares of the heat and of the medians.", "The grains' walls are taken to scatter every phonon. The values by axis within one grain have the bulk crystal's tunnelling.", "An element's sites are numbered in the order in which the structure lists them.", "The heat capacity and the diffusivity too are the vibrations' alone.", "The supercells' electrons are smeared by 0.2 eV, which weakens any anomaly that comes from the Fermi surface.", "Wavevectors q are in the reciprocal axes of the conventional cell.", "The values leave out spin–orbit coupling.", "The remaining notes are on the crystal's structure and ground state.", "The ground state's two gaps alone don't show whether spin–orbit coupling has inverted the bands."], "caution": "The crystal's structure or ground state is in some doubt; see the notes after the results.", "values": {"conductivity_W_per_m_K": 1.6, "conductivity_by_axis_W_per_m_K": {"a": 2.1, "b": 2.1, "c": 0.61}, "isotopically_pure_conductivity_W_per_m_K": 1.6, "conductivity_in_100_nm_grains_W_per_m_K": 1.4, "conductivity_by_axis_within_one_100_nm_grain_W_per_m_K": {"a": 1.8, "b": 1.8, "c": 0.49}, "frequency_below_which_heat_is_carried_in_100_nm_grains_cm-1": {"50%": 47, "90%": 115}, "percent_of_heat_by_the_lowest_three_branches_in_100_nm_grains": 45, "lattice_thermal_diffusivity_mm2_per_s": 1.3, "isochoric_heat_capacity_MJ_per_m3_K": 1.26, "heat_carriers": {"median_free_path_nm": 10, "median_speed_km_per_s": 1.2, "median_lifetime_ps": 7.8, "percent_of_heat_capacity_that_carries_half_the_heat": 6.1}, "heat_carriers_along_the_best_direction": {"median_speed_km_per_s": 1.0, "median_lifetime_ps": 7.6, "percent_of_heat_capacity_that_carries_half_the_heat": 4.1}, "heat_carriers_along_the_worst_direction": {"median_speed_km_per_s": 0.63, "median_lifetime_ps": 11, "percent_of_heat_capacity_that_carries_half_the_heat": 0.95}, "frequency_below_which_heat_is_carried_cm-1": {"50%": 44, "90%": 111}, "percent_of_heat_by_frequency_cm-1": {"0 to 20": 13, "20 to 40": 31, "40 to 60": 30, "60 to 80": 12, "80 to 100": 2, "100 to 120": 3, "120 to 140": 2, "140 to 160": 4, "over 160": 1}, "percent_of_heat_by_branch": {"1": 17, "2": 15, "3": 18, "4": 9, "5": 9, "6": 8, "7 to 21": 25}, "modes_that_carry_the_most_heat": [{"branch": 3, "at": "q = (0, 1/13, 1/3)", "equivalent_wavevectors": 6, "frequency_cm-1": 22, "speed_km_per_s": 2.9, "lifetime_ps": 38, "percent_of_heat": 3.0}, {"branch": 3, "at": "q = (1/13, 0, 0)", "equivalent_wavevectors": 6, "frequency_cm-1": 22, "speed_km_per_s": 2.8, "lifetime_ps": 21, "percent_of_heat": 1.9}, {"branch": 1, "at": "q = (1/13, 0, 1/3)", "equivalent_wavevectors": 6, "frequency_cm-1": 10, "speed_km_per_s": 1.6, "lifetime_ps": 48, "percent_of_heat": 1.1}, {"branch": 2, "at": "q = (1/13, 0, 0)", "equivalent_wavevectors": 6, "frequency_cm-1": 12, "speed_km_per_s": 1.9, "lifetime_ps": 28, "percent_of_heat": 1.1}, {"branch": 1, "at": "q = (1/13, 0, 0)", "equivalent_wavevectors": 6, "frequency_cm-1": 12, "speed_km_per_s": 1.9, "lifetime_ps": 24, "percent_of_heat": 1.0}, {"branch": 2, "at": "q = (1/13, 0, 1/3)", "equivalent_wavevectors": 6, "frequency_cm-1": 10, "speed_km_per_s": 1.6, "lifetime_ps": 36, "percent_of_heat": 0.9}, {"branch": 3, "at": "q = (0, 0, 1/3)", "equivalent_wavevectors": 2, "frequency_cm-1": 6, "speed_km_per_s": 2.3, "lifetime_ps": 160, "percent_of_heat": 0.9}, {"branch": 3, "at": "q = (0, 1/13, 2/3)", "equivalent_wavevectors": 6, "frequency_cm-1": 24, "speed_km_per_s": 2.2, "lifetime_ps": 23, "percent_of_heat": 0.8}], "heat_capacity_weighted_anharmonic_linewidth_percent_of_frequency": 2.5, "cubic_forces_at_classical_thermal_displacements_percent_of_harmonic": 21, "four_phonon_percent_of_heat_carrying_phonons_scattering": 13, "tunnelling_percent_of_conductivity": 9}, "structure": {"cell": {"a": 4.304, "c": 42.137}, "sites": [["Sb", "6c", 0, 0, 0.1485], ["Sb", "6c", 0, 0, 0.2868], ["Te", "3a", 0, 0, 0], ["Te", "6c", 0, 0, 0.4201]], "relaxed_in": "r²SCAN+rVV10", "starting_structure": "a calculated one from the Materials Cloud three-dimensional crystals database, as copied in the data set Massive Atomic Diversity"}, "ground_state": {"method": "r²SCAN+rVV10", "program": "dft", "energy_above_hull_meV_per_atom": 6, "magnetic_order": "none"}, "notes_on_the_results": {"notes": ["In r²SCAN+rVV10 the crystal has no gap, or one of under 0.1 eV. Heat that electrons carry, which is most of a good metal's, is left out, and so is their scattering of phonons. In our test, InAs, InSb and black phosphorus, whose calculated gaps are under 0.1 eV, came within 13% of their measured conductivities. Cu, TiC and θ-TaN came within 15% of the lattice's part in published calculations that have that scattering, but W was 4 times as high. Al was about 2 to 3.5 times as high as published even without it. TiN, HfN, TaC and NbC, which were checked for their high values, were 4 to 9 times as high as published lattice parts.", "The conductivity would be 17% higher without four-phonon scattering, and 6% lower in the relaxation-time approximation.", "Our own correction for the longest sound waves, which phono3py's mesh samples poorly, gives 4% of the conductivity.", "Tunnelling isn't calculated again for the mean values without four-phonon scattering, with one isotope of each element and in grains, but is held at 0.15 W/(m K).", "By the fitted force constants, the lowest optical mode at Γ is 29 cm⁻¹, moving the atoms mostly perpendicular to c, with 93% of its kinetic energy on Sb (69% on Sb1 and 24% on Sb2); and the lowest mode of the waves that double the cell, at q = (0, 0, 3/2), is 18 cm⁻¹, moving the atoms mostly perpendicular to c, with 51% of its kinetic energy on Te (34% on Te2 and 17% on Te1) and 49% on Sb (49% on Sb2). Under 40 cm⁻¹ the fit can be off by tens of cm⁻¹, and can hide a weak instability.", "A separate calculation of its harmonic spectrum, by frozen waves, found no imaginary mode at its own wavevectors.", "The remaining notes are on the crystal's structure and ground state.", "The ground state's bands, in r²SCAN+rVV10, touch or overlap only slightly, and that functional can close a real gap."]}, "run_times": {"this_property": ["Drawing of randomly displaced supercells: 1 s on 4 vCPUs (AMD EPYC).", "r²SCAN+rVV10 single point, 118 runs: from 13 s (28 atoms, 18 k-points) to 50 s (35 atoms, 48 k-points) on 16 vCPUs (AMD EPYC), summing to 45 min.", "phono3py and FourPhonon, phonon Boltzmann transport with three-phonon scattering and randomly sampled four-phonon processes, after a fit of force constants to given forces (7 atoms, 1,521 three-phonon q-points): 4.8 min on 16 vCPUs (Intel Xeon).", "Together these used 13 vCPU-hours."]}}